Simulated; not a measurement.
{"material": "CrB₂ on InAs(001)", "family": "semiconductors under one contact", "design": {"semiconductor": "InAs", "face": "(001)", "contact": "CrB2"}, "method": "Our DFT code. The contact is strained by up to 7% to fit the semiconductor's face, in up to eight orientations. For each, the learned potential PET-MAD searches where the two crystals end and how their outer atoms lie. Cells are ranked by its interface energy plus its energy for straining 1 nm of the contact. The lowest four, of those within 0.4 J/m² of the lowest, are relaxed in r²SCAN with PAW at 480 eV. Each alternates semiconductor and contact, with no vacuum and two interfaces, which are searched separately. Unless the face is polar, its barrier is the mean of the two. The electrostatic potential in the semiconductor's middle places the bulk's HSE06 band edges against r²SCAN's Fermi level, and the result is the mean over the cells. A cell's k-mesh is shifted to leave out the zone's centre and its other high-symmetry points, so that r²SCAN's narrow gap holds the Fermi level back less. VASP supplied the edges' small steps from the k-mesh to the true extrema, and the valence edge's rise by spin–orbit coupling.", "check_against_measurements": {"summary": "The calculated electron barriers were compared with 84 published values, for cleanly laid metals and a few silicides on 16 semiconductors, and their difference between two semiconductors under one contact was 0.42 eV off (root mean square), or 0.38 eV without two partly finished cases. Diamond, SiC, GaN and ZnO were then set aside, as their barriers had been 0.6 to 1.2 eV off in separate checks of changing the contact, and on the other eleven it was 0.30 eV off, against 0.58 eV for predicting none, with barriers that were 0.16 eV too low on average, and nearly 0.4 eV on ZnS, ZnTe and CdTe. The difference between two contacts on one III–V crystal was worse than predicting none, and so was that between two nitrides or other such compounds on Si or Ge. On Ge, counting a later comparison, six of the seven contacts that were calculated under 0.35 eV measure 0.49 to 0.60. The ordered alloys, InAs, GaSb, AlSb, AlP, BP, BAs, BeTe, CdSe, the polar faces of CdS, compound contacts on any of these but Si and Ge, hole barriers, interface energies and the effect of changing the face are unchecked.", "properties": {"electron barrier": {"bar": "missed, with an error in a change of 0.42 eV, against a bar of 0.40 and 1.50 for predicting no change, once two partly finished cases are counted", "least_change_taken_as_resolved": "0.45 eV"}}, "failed": {"a barrier's change between two contacts on one III–V crystal": "an error in a change of 0.22 eV, against a bar of 0.40 and 0.17 for predicting no change", "a barrier's change between two nitrides or other such compounds on Si or Ge": "an error in a change of 0.36 eV, against a bar of 0.40 and 0.26 for predicting no change"}}, "no_result": "1 of its 1 cells gave no result, as their electrons didn't reach self-consistency, their distances or energies were impossible, or their runs were lost.", "run_times": ["structure search with the learned potential PET-MAD, 3 runs (96 to 247 atoms): 580 to 1,822 s each on 16 vCPUs (AMD EPYC)."]}